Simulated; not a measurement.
{"formula": "SrAg2Al", "space_group": "Pnma", "property": "electric field gradients and quadrupole couplings", "method": {"name": "r²SCAN", "program": "dft", "known_error": "In our tests on 74 crystals, 83 quadrupole couplings of various elements lay typically 10% from the measured ones, and within 25% four times in five, though small ones can be far off."}, "notes": ["The gradients are for atoms at rest. Vzz is the tensor's principal value of largest size. A coupling is the size of eQVzz/h, for the isotope's tabulated quadrupole moment Q (Stone, IAEA, INDC(NDS)-0833, 2021)."], "caution": "Some of these results are doubtful; see the notes after them.", "structure": {"cell": {"a": 7.986, "b": 7.223, "c": 6.374}, "sites": [["Sr", "4c", 0.024, 0.25, 0.1477], ["Ag", "8d", 0.1689, 0.0564, 0.5827], ["Al", "4c", 0.3657, 0.25, 0.8475]], "relaxed_in": "r²SCAN", "starting_structure": "a calculated one from the Alexandria database"}, "values": {"sites": {"Sr": {"Vzz_1e21_V_per_m2": 3.34, "asymmetry": 0.65, "isotope": "87Sr", "quadrupole_coupling_size_MHz": 24.6, "highest_NQR_line_MHz": 3.96}, "Ag": {"Vzz_1e21_V_per_m2": 10.6, "asymmetry": 0.96}, "Al": {"Vzz_1e21_V_per_m2": 1.92, "asymmetry": 0.1, "Vzz_axis": "at 76° to its shortest bond (to Ag)", "isotope": "27Al", "quadrupole_coupling_size_MHz": 6.81, "highest_NQR_line_MHz": 2.04}}}, "ground_state": {"method": "r²SCAN", "program": "dft", "energy_above_hull_meV_per_atom": 31, "magnetic_order": "none"}, "notes_on_the_results": {"notes": ["Among the atoms of Al, Vzz lies along 2 different directions.", "By Löwdin's projections, Al's p orbital along the axis of Vzz holds 0.82 electrons, and the two across it 0.96 each on average. These counts move charge from anions to cations, so they compare only between sites with like neighbours, and to about 0.03 electron. In our tests an imbalance of under 0.2 electron followed the gradient poorly.", "At Sr and Ag, a coarser mesh of k-points may change the gradient by up to a quarter, or by 0.04 × 10²¹ V/m² where it is small.", "Where the asymmetry is near 1, Vzz's sign and axis say little."]}, "run_times": {"this_property": ["r²SCAN single point with electric field gradients, 2 runs (16 atoms): 10 s (240 k-points) and 14 s (504 k-points) on 16 vCPUs (AMD EPYC).", "r²SCAN single point (16 atoms, 240 k-points): 19 s on 16 vCPUs (AMD EPYC).", "Together these used 11 vCPU-minutes."]}}